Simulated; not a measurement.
{"formula": "La4Bi2N2Se", "space_group": "C2/m", "property": "band gap", "method": {"name": "HSE06, without phonons or spin–orbit coupling, but for the values that name the coupling", "program": "dft", "known_error": "In our tests HSE06 closed several narrow gaps, of up to 0.3 eV, and an optical one of 0.75 eV. A zero can also be false where the real crystal has a lower symmetry."}, "notes": ["The calculation keeps the crystal's symmetry, so it could miss a gap that needs orbitals or charges to order, or atoms to pair."], "structure": {"cell": {"a": 15.919, "b": 4.311, "c": 8.627, "beta": 116.19}, "sites": [["La", "4i", 0.2207, 0, 0.139], ["La", "4i", 0.4741, 0, 0.2221], ["Bi", "4i", 0.1064, 0, 0.5477], ["N", "4i", 0.3247, 0, 0.0166], ["Se", "2a", 0, 0, 0]], "relaxed_in": "r²SCAN+rVV10", "starting_structure": "a calculated one from the Alexandria database"}, "values": {"band_gap_eV": 0.0, "band_gap_with_spin_orbit_eV": 0.0}, "ground_state": {"method": "r²SCAN+rVV10", "program": "dft", "energy_above_hull_meV_per_atom": 51, "band_gap_eV": 0.0, "band_gap_with_spin_orbit_eV": 0.0, "magnetic_order": "none"}, "notes_on_the_results": {"notes": ["When HSE06 is made self-consistent with spin–orbit coupling, there is still no gap."]}, "run_times": {"this_property": ["HSE06 single point with band energies (9 atoms, 80 k-points, bands at 8 k-points): 39 s on 16 vCPUs (AMD EPYC).", "r²SCAN+SOC single point with band energies (9 atoms, 108 k-points, with a search for the band edges over many further k-points): 28 s on 16 vCPUs (AMD EPYC).", "HSE06+SOC single point with band energies (9 atoms, 80 k-points, bands at 4 k-points): 3.0 min on 32 vCPUs (AMD EPYC).", "r²SCAN single point (9 atoms, 48 k-points): 11 s on 4 vCPUs (AMD EPYC).", "r²SCAN single point (9 atoms, 384 k-points): 14 s on 16 vCPUs (AMD EPYC).", "r²SCAN single point with band energies (9 atoms, 200 k-points, bands at 239 k-points): 20 s on 16 vCPUs (AMD EPYC).", "Together these used 2.1 vCPU-hours."]}}